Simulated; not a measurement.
{"material": "ScPd on AlN(000-1)", "family": "contacts to nitride semiconductors", "design": {"semiconductor": "AlN", "face": "(000-1)", "contact": "ScPd"}, "name": "ScPd on AlN(000-1)", "semiconductor": "AlN", "semiconductor_face": "(000-1)", "contact": "ScPd", "contact_structure": "relaxed from COD 1523179", "contact_space_group": "Pm-3m", "spin": "none, so any magnetic order is left out", "terminating_element": null, "segregated_element": null, "method": "Periodic cells of alternating semiconductor and contact, each with two interfaces and its own orientation of the contact, which takes the strain. The learned potential PET-MAD chose each cell's endings and arrangement. Our DFT code then relaxed all but the semiconductor's middle in r²SCAN (PAW, 480 eV). A barrier joins r²SCAN's Fermi level to the bulk's HSE06 band edges through the electrostatic potential in that middle, with spin–orbit coupling in the valence edge. It is the named face's, and the interface energy is the mean of that face's and the opposite one's. The interface energy is against the bulk semiconductor and the strained contact, whose strain energy is the learned potential's, at the chemical potentials given, which are in the middle of any range that is left free, and against the pure element for any added atoms. That with no reservoir has each cell at the potentials that favour it least, of those that the two crystals allow. A relaxation has settled once its forces are under 0.12 eV/Å and the next step promises under 0.03 eV, or once they are under 0.35 eV/Å and two steps have gained under 0.03 eV.", "check_against_measurements": {"summary": "This method failed its comparison with measurements on such contacts. Against published electron barriers of 13 contacts on GaN and AlN, it was 1.16 eV off (root mean square), though studies of n-type and p-type layers differ by more than that among themselves. Within one study, the difference between two contacts was 1.00 eV off, which is worse than the 0.42 eV of predicting none. AlGaN₂, BN, most compounds and interface energies are unchecked. That comparison came before the search was made to favour stoichiometric faces, and a rerun of most of its cases was still worse than predicting none. The calculated gaps of GaN and AlN are 3.15 and 5.61 eV, against a measured 3.43 (Liu et al., MRS Proceedings) and 6.02 (Physical Review B 82, 075208, 2010). So these values are this method's, and aren't known to be a real contact's.", "properties": {}}, "notes": ["on this polar face the barrier is rough, as the potential's slope in the semiconductor's middle is followed in a straight line to the face", "every interface is clean and at 0 K; the search lets the outer 3 to 4 Å of each crystal mix, which for a reactive metal can take up most or all of the contact, as that may be only 11 Å thick", "the search is short and can miss the lowest arrangement, and the barriers have no image lowering or band bending", "the k-mesh is shifted to leave out the zone's centre, so states at a band's very edge aren't sampled; a negative barrier means that the Fermi level lies in the band, and its size is rough", "VASP supplied the band edges' small steps from the k-mesh to the true extrema, and the spin–orbit shift", "in choosing the cells, any more or less N than a stoichiometric face has was priced at whichever end of the semiconductor's range of chemical potentials favours it least", "the search could add or remove outer atoms, so the element that meets the contact needn't be the one that usually ends this face"], "caution": "Some of these results are doubtful; see the notes after them.", "electron_barrier_eV": 2.19, "hole_barrier_eV": 3.42, "hse06_band_gap_eV": 5.61, "interface_energy_J_per_m2": 1.47, "interface_energy_with_no_reservoir_J_per_m2": 1.76, "values_are": "means over the cells", "cells_without_a_result": 0, "barrier_standard_error_eV": 0.19, "barrier_standard_error_is": "from the 0.27 eV by which such a contact's cells usually scatter", "chemical_potentials_against_the_elements_eV": {"Al": -1.63, "N": -1.63, "Sc": -0.93, "Pd": -0.93}, "cells": [{"contact_face": "(111)", "contact_strains_percent": [1.9, 1.9], "area_angstrom2": 58.5, "formula": "Al62N63Pd19Sc21", "electron_barrier_eV": 2.01, "hole_barrier_eV": 3.6, "interface_energy_J_per_m2": 1.29, "rough_electron_barrier_at_the_opposite_face_eV": 3.13, "k_mesh": [4, 4, 1], "largest_force_eV_per_angstrom": 0.099, "relaxation_settled": true, "thickest_mixed_layer_angstrom": 2.1, "contact_atoms": 40, "contact_atoms_over_3.6_angstrom_from_the_semiconductors": 24, "structure_from_the_learned_potential": {"lattice_angstrom": [[6.212, 5.38, 0.0], [-7.765, 2.69, 0.0], [-1.939, 1.05, 35.339]], "species": ["Pd", "Pd", "Pd", "Sc", "Sc", "Sc", "Pd", "Pd", "Pd", "Al", "Pd", "Sc", "Sc", "Al", "Al", "Al", "Al", "Al", "N", "N", "N", "N", "N", "N", "N", "Al", "Al", "Al", "Al", "Al", "Al", "Al", "N", "N", "N", "N", "N", "N", "N", "Al", "Al", "Al", "Al", "Al", "Al", "Al", "N", "N", "N", "N", "N", "N", "N", "Al", "Al", "Al", "Al", "Al", "Al", "Al", "N", "N", "N", "N", "N", "N", "N", "Al", "Al", "Al", "Al", "Al", "Al", "Al", "N", "N", "N", "N", "N", "N", "N", "Al", "Al", "Al", "Al", "Al", "Al", "Al", "N", "N", "N", "N", "N", "N", "N", "Al", "Al", "Al", "Al", "Al", "Al", "Al", "N", "N", "N", "N", "N", "N", "N", "Al", "Al", "Al", "Al", "Al", "Al", "Al", "N", "N", "N", "N", "N", "N", "N", "Al", "Al", "Al", "Al", "Al", "Al", "Al", "N", "N", "N", "N", "N", "N", "N", "Sc", "Sc", "Sc", "Sc", "Pd", "Pd", "Pd", "Pd", "Sc", "Sc", "Sc", "Pd", "Pd", "Sc", "Sc", "Sc", "Pd", "Pd", "Pd", "Sc", "Sc", "Sc", "Pd", "Pd", "Pd", "Sc", "Sc", "Sc"], "cartesian_positions_angstrom": [[-3.092, 1.949, -14.978], [-1.428, 6.353, -14.905], [1.742, 2.79, -14.208], [-5.631, 2.687, -13.633], [-0.795, 3.867, -13.378], [3.984, 4.329, -13.341], [-3.472, 4.288, -12.723], [-0.232, 1.156, -12.685], [1.526, 5.487, -12.571], [-2.699, 1.743, -12.62], [-1.209, 6.428, -12.219], [1.553, 2.734, -10.756], [-4.65, 2.645, -10.482], [-3.059, 5.362, -10.285], [-0.042, 0.023, -10.228], [0.011, 5.379, -10.225], [3.083, 5.4, -10.223], [-1.559, 2.657, -10.231], [3.181, 3.605, -9.746], [-0.044, 3.599, -9.728], [-6.281, 3.621, -9.715], [-1.547, 6.29, -9.663], [-3.039, 3.618, -9.628], [-1.581, 0.886, -9.615], [1.541, 6.185, -9.57], [3.104, 3.583, -7.798], [-6.209, 3.607, -7.8], [0.006, 3.578, -7.786], [-1.553, 6.278, -7.726], [-3.101, 3.59, -7.736], [-1.558, 0.891, -7.707], [1.547, 6.271, -7.696], [1.557, 2.698, -7.198], [-4.666, 2.7, -7.179], [-7.751, 2.694, -7.18], [-3.114, 5.389, -7.179], [-1.543, 2.69, -7.172], [-0.013, 5.363, -7.169], [3.106, 5.363, -7.161], [-4.662, 2.697, -5.267], [-3.111, 5.383, -5.268], [-1.548, 2.692, -5.264], [-0.004, 5.371, -5.261], [0.009, 0.003, -5.266], [1.555, 2.691, -5.281], [3.107, 5.371, -5.258], [-6.211, 3.592, -4.685], [3.103, 3.582, -4.68], [-3.105, 3.587, -4.689], [-1.555, 6.277, -4.688], [-1.551, 0.895, -4.689], [0.004, 3.582, -4.683], [1.55, 6.277, -4.692], [-6.212, 3.586, -2.781], [3.106, 3.586, -2.781], [-3.106, 3.586, -2.781], [-1.553, 6.276, -2.781], [-1.553, 0.897, -2.781], [0.0, 3.586, -2.781], [1.553, 6.276, -2.781], [-4.659, 2.69, -2.193], [-3.106, 5.38, -2.193], [-1.553, 2.69, -2.193], [0.0, 5.38, -2.193], [0.0, 0.0, -2.193], [1.553, 2.69, -2.193], [3.106, 5.38, -2.193], [-4.659, 2.69, -0.294], [-3.106, 5.38, -0.294], [-1.553, 2.69, -0.294], [0.0, 5.38, -0.294], [0.0, 0.0, -0.294], [1.553, 2.69, -0.294], [3.106, 5.38, -0.294], [-6.212, 3.586, 0.294], [3.106, 3.586, 0.294], [-3.106, 3.586, 0.294], [-1.553, 6.276, 0.294], [-1.553, 0.897, 0.294], [0.0, 3.586, 0.294], [1.553, 6.276, 0.294], [-6.212, 3.586, 2.193], [3.106, 3.586, 2.193], [-3.106, 3.586, 2.193], [-1.553, 6.276, 2.193], [-1.553, 0.897, 2.193], [0.0, 3.586, 2.193], [1.553, 6.276, 2.193], [-4.659, 2.69, 2.781], [-3.106, 5.38, 2.781], [-1.553, 2.69, 2.781], [0.0, 5.38, 2.781], [0.0, 0.0, 2.781], [1.553, 2.69, 2.781], [3.106, 5.38, 2.781], [-4.654, 2.691, 4.672], [-3.105, 5.382, 4.667], [-1.55, 2.685, 4.668], [-0.002, 5.373, 4.668], [-0.003, 0.008, 4.666], [1.553, 2.694, 4.664], [3.107, 5.376, 4.667], [-6.213, 3.594, 5.273], [3.104, 3.584, 5.293], [-3.094, 3.59, 5.28], [-1.552, 6.284, 5.271], [-1.561, 0.896, 5.301], [-0.001, 3.576, 5.299], [1.552, 6.268, 5.27], [1.546, 6.255, 7.14], [-1.547, 6.299, 7.138], [-6.209, 3.606, 7.142], [-3.077, 3.593, 7.157], [3.105, 3.585, 7.175], [-0.014, 3.559, 7.185], [-1.573, 0.9, 7.19], [-4.652, 2.688, 7.693], [-0.02, 5.365, 7.754], [0.011, 0.025, 7.776], [-3.083, 5.4, 7.775], [3.084, 5.365, 7.815], [1.561, 2.69, 7.838], [-1.563, 2.675, 7.851], [-4.599, 2.664, 9.519], [-0.029, 5.331, 9.607], [-3.004, 5.42, 9.633], [0.005, 0.09, 9.636], [3.024, 5.375, 9.706], [1.542, 2.707, 9.727], [-1.599, 2.642, 9.786], [1.456, 6.301, 10.25], [-3.156, 3.63, 10.27], [-0.029, 3.579, 10.342], [-1.598, 0.806, 10.353], [-1.496, 6.386, 10.356], [-6.105, 3.556, 10.358], [3.185, 3.541, 10.432], [0.108, 7.115, 11.724], [-4.488, 4.378, 11.757], [4.568, 4.713, 12.02], [-0.115, 3.813, 12.469], [0.266, 1.204, 13.435], [1.822, 5.523, 13.506], [-2.574, 4.92, 13.56], [-4.904, 2.986, 14.228], [-2.37, 2.091, 14.124], [2.404, 3.001, 14.458], [-0.743, 6.552, 14.566], [4.408, 4.876, 14.964], [-0.262, 3.832, 15.341], [-2.846, 4.63, 16.18], [0.221, 1.198, 16.07], [1.869, 5.648, 16.157], [-2.25, 2.031, 17.065], [-0.748, 6.332, 17.238], [2.197, 2.97, 17.141], [4.444, 4.69, 17.843], [-0.271, 3.767, 18.174], [-4.971, 2.91, 17.772], [-2.851, 4.719, 18.985], [0.234, 1.057, 18.879], [1.82, 5.6, 19.011], [-2.407, 2.057, 19.928], [-0.693, 6.422, 19.983], [2.345, 2.93, 19.871]]}, "structure_relaxed_in_r2scan": {"lattice_angstrom": [[6.212, 5.38, 0.0], [-7.765, 2.69, 0.0], [-1.927, 1.09, 35.381]], "species": ["Pd", "Pd", "Pd", "Sc", "Sc", "Sc", "Pd", "Pd", "Pd", "Al", "Pd", "Sc", "Sc", "Al", "Al", "Al", "Al", "Al", "N", "N", "N", "N", "N", "N", "N", "Al", "Al", "Al", "Al", "Al", "Al", "Al", "N", "N", "N", "N", "N", "N", "N", "Al", "Al", "Al", "Al", "Al", "Al", "Al", "N", "N", "N", "N", "N", "N", "N", "Al", "Al", "Al", "Al", "Al", "Al", "Al", "N", "N", "N", "N", "N", "N", "N", "Al", "Al", "Al", "Al", "Al", "Al", "Al", "N", "N", "N", "N", "N", "N", "N", "Al", "Al", "Al", "Al", "Al", "Al", "Al", "N", "N", "N", "N", "N", "N", "N", "Al", "Al", "Al", "Al", "Al", "Al", "Al", "N", "N", "N", "N", "N", "N", "N", "Al", "Al", "Al", "Al", "Al", "Al", "Al", "N", "N", "N", "N", "N", "N", "N", "Al", "Al", "Al", "Al", "Al", "Al", "Al", "N", "N", "N", "N", "N", "N", "N", "Sc", "Sc", "Sc", "Sc", "Pd", "Pd", "Pd", "Pd", "Sc", "Sc", "Sc", "Pd", "Pd", "Sc", "Sc", "Sc", "Pd", "Pd", "Pd", "Sc", "Sc", "Sc", "Pd", "Pd", "Pd", "Sc", "Sc", "Sc"], "cartesian_positions_angstrom": [[-3.095, 1.929, -14.965], [-1.425, 6.314, -14.962], [1.785, 2.777, -14.219], [-5.608, 2.647, -13.668], [-0.771, 3.862, -13.413], [4.006, 4.298, -13.366], [-3.416, 4.268, -12.758], [-0.202, 1.155, -12.717], [1.57, 5.481, -12.615], [-2.667, 1.725, -12.613], [-1.165, 6.432, -12.289], [1.55, 2.735, -10.739], [-4.649, 2.631, -10.484], [-3.052, 5.36, -10.319], [-0.04, 0.004, -10.284], [0.01, 5.394, -10.263], [3.086, 5.394, -10.25], [-1.565, 2.663, -10.232], [3.183, 3.601, -9.742], [-0.047, 3.609, -9.728], [-6.281, 3.611, -9.713], [-1.551, 6.286, -9.648], [-3.045, 3.617, -9.623], [-1.575, 0.884, -9.627], [1.546, 6.182, -9.565], [3.108, 3.582, -7.817], [-6.214, 3.602, -7.817], [0.006, 3.585, -7.806], [-1.554, 6.276, -7.746], [-3.104, 3.592, -7.75], [-1.554, 0.887, -7.733], [1.547, 6.269, -7.711], [1.556, 2.698, -7.197], [-4.668, 2.7, -7.172], [-7.752, 2.693, -7.17], [-3.114, 5.388, -7.168], [-1.543, 2.689, -7.173], [-0.013, 5.365, -7.157], [3.108, 5.362, -7.157], [-4.663, 2.697, -5.275], [-3.112, 5.384, -5.274], [-1.548, 2.69, -5.275], [-0.006, 5.371, -5.267], [0.007, 0.002, -5.274], [1.555, 2.692, -5.292], [3.108, 5.371, -5.267], [-6.211, 3.592, -4.676], [3.102, 3.583, -4.672], [-3.103, 3.588, -4.68], [-1.555, 6.277, -4.676], [-1.551, 0.895, -4.677], [0.003, 3.581, -4.674], [1.551, 6.277, -4.681], [-6.212, 3.586, -2.781], [3.106, 3.586, -2.781], [-3.106, 3.586, -2.781], [-1.553, 6.276, -2.781], [-1.553, 0.897, -2.781], [0.0, 3.586, -2.781], [1.553, 6.276, -2.781], [-4.659, 2.69, -2.193], [-3.106, 5.38, -2.193], [-1.553, 2.69, -2.193], [0.0, 5.38, -2.193], [0.0, 0.0, -2.193], [1.553, 2.69, -2.193], [3.106, 5.38, -2.193], [-4.659, 2.69, -0.294], [-3.106, 5.38, -0.294], [-1.553, 2.69, -0.294], [0.0, 5.38, -0.294], [0.0, 0.0, -0.294], [1.553, 2.69, -0.294], [3.106, 5.38, -0.294], [-6.212, 3.586, 0.294], [3.106, 3.586, 0.294], [-3.106, 3.586, 0.294], [-1.553, 6.276, 0.294], [-1.553, 0.897, 0.294], [0.0, 3.586, 0.294], [1.553, 6.276, 0.294], [-6.212, 3.586, 2.193], [3.106, 3.586, 2.193], [-3.106, 3.586, 2.193], [-1.553, 6.276, 2.193], [-1.553, 0.897, 2.193], [0.0, 3.586, 2.193], [1.553, 6.276, 2.193], [-4.659, 2.69, 2.781], [-3.106, 5.38, 2.781], [-1.553, 2.69, 2.781], [0.0, 5.38, 2.781], [0.0, 0.0, 2.781], [1.553, 2.69, 2.781], [3.106, 5.38, 2.781], [-4.655, 2.691, 4.684], [-3.106, 5.381, 4.678], [-1.551, 2.685, 4.677], [-0.002, 5.373, 4.679], [-0.004, 0.008, 4.677], [1.553, 2.693, 4.673], [3.107, 5.376, 4.677], [-6.214, 3.595, 5.261], [3.103, 3.584, 5.279], [-3.093, 3.59, 5.268], [-1.552, 6.284, 5.257], [-1.561, 0.897, 5.285], [-0.001, 3.575, 5.282], [1.553, 6.268, 5.258], [1.548, 6.254, 7.148], [-1.546, 6.299, 7.144], [-6.209, 3.606, 7.149], [-3.078, 3.596, 7.166], [3.105, 3.584, 7.181], [-0.013, 3.556, 7.186], [-1.571, 0.9, 7.194], [-4.653, 2.688, 7.67], [-0.02, 5.361, 7.722], [0.011, 0.025, 7.751], [-3.084, 5.402, 7.75], [3.087, 5.365, 7.784], [1.559, 2.69, 7.813], [-1.563, 2.677, 7.82], [-4.607, 2.667, 9.514], [-0.026, 5.329, 9.594], [-3.011, 5.432, 9.632], [-0.001, 0.077, 9.636], [3.033, 5.369, 9.702], [1.544, 2.702, 9.73], [-1.603, 2.643, 9.787], [1.464, 6.3, 10.197], [-3.159, 3.633, 10.225], [-0.027, 3.578, 10.318], [-1.597, 0.811, 10.316], [-1.483, 6.372, 10.284], [-6.109, 3.55, 10.317], [3.178, 3.545, 10.382], [0.104, 7.091, 11.723], [-4.464, 4.382, 11.768], [4.526, 4.789, 12.11], [-0.12, 3.803, 12.467], [0.249, 1.223, 13.461], [1.836, 5.506, 13.509], [-2.567, 4.944, 13.553], [-4.909, 2.985, 14.163], [-2.376, 2.112, 14.213], [2.417, 2.994, 14.469], [-0.741, 6.562, 14.556], [4.412, 4.898, 14.97], [-0.261, 3.82, 15.336], [-2.841, 4.64, 16.19], [0.256, 1.187, 16.1], [1.858, 5.66, 16.158], [-2.248, 2.013, 17.116], [-0.744, 6.316, 17.237], [2.215, 2.968, 17.153], [4.444, 4.692, 17.837], [-0.264, 3.761, 18.183], [-4.937, 2.907, 17.81], [-2.851, 4.711, 18.98], [0.258, 1.064, 18.901], [1.855, 5.632, 19.014], [-2.381, 2.077, 19.951], [-0.664, 6.41, 19.98], [2.356, 2.938, 19.877]]}}, {"contact_face": "(111)", "contact_strains_percent": [0.0, 0.0], "area_angstrom2": 75.2, "formula": "Al81N81Pd25Sc26", "electron_barrier_eV": 2.37, "hole_barrier_eV": 3.24, "interface_energy_J_per_m2": 1.66, "rough_electron_barrier_at_the_opposite_face_eV": 2.83, "k_mesh": [4, 4, 1], "largest_force_eV_per_angstrom": 0.083, "relaxation_settled": true, "thickest_mixed_layer_angstrom": 1.9, "contact_atoms": 51, "contact_atoms_over_3.6_angstrom_from_the_semiconductors": 30, "structure_from_the_learned_potential": {"lattice_angstrom": [[9.318, 0.0, 0.0], [4.659, 8.069, 0.0], [-0.864, -3.793, 35.318]], "species": ["Pd", "Pd", "Pd", "Pd", "Sc", "Sc", "Sc", "Sc", "Pd", "Pd", "Pd", "Pd", "Al", "Sc", "Pd", "Sc", "Al", "Al", "Al", "Al", "Al", "Al", "Al", "Al", "N", "N", "N", "N", "N", "N", "N", "N", "N", "Al", "Al", "Al", "Al", "Al", "Al", "Al", "Al", "Al", "N", "N", "N", "N", "N", "N", "N", "N", "N", "Al", "Al", "Al", "Al", "Al", "Al", "Al", "Al", "Al", "N", "N", "N", "N", "N", "N", "N", "N", "N", "Al", "Al", "Al", "Al", "Al", "Al", "Al", "Al", "Al", "N", "N", "N", "N", "N", "N", "N", "N", "N", "Al", "Al", "Al", "Al", "Al", "Al", "Al", "Al", "Al", "N", "N", "N", "N", "N", "N", "N", "N", "N", "Al", "Al", "Al", "Al", "Al", "Al", "Al", "Al", "Al", "N", "N", "N", "N", "N", "N", "N", "N", "N", "Al", "Al", "Al", "Al", "Al", "Al", "Al", "Al", "Al", "N", "N", "N", "N", "N", "N", "N", "N", "N", "Al", "Al", "Al", "Al", "Al", "Al", "Al", "Al", "Al", "N", "N", "N", "N", "N", "N", "N", "N", "N", "Al", "Al", "Al", "Al", "Al", "Al", "Al", "Al", "Al", "N", "N", "N", "N", "N", "N", "N", "N", "N", "Sc", "Sc", "Sc", "Sc", "Pd", "Pd", "Pd", "Pd", "Sc", "Sc", "Sc", "Sc", "Pd", "Pd", "Pd", "Pd", "Sc", "Sc", "Sc", "Sc", "Pd", "Pd", "Pd", "Pd", "Sc", "Sc", "Sc", "Sc", "Pd", "Pd", "Pd", "Pd", "Sc", "Sc", "Sc", "Sc"], "cartesian_positions_angstrom": [[7.834, 5.096, -15.104], [5.562, 1.043, -14.984], [0.732, 1.087, -14.92], [3.142, 5.147, -14.457], [7.86, 7.562, -13.737], [12.384, 7.828, -13.542], [5.588, 3.947, -13.471], [10.038, 4.039, -13.453], [7.863, 2.356, -12.922], [5.325, 6.621, -12.619], [3.174, 2.818, -12.52], [10.114, 6.764, -12.566], [5.234, 1.257, -12.557], [1.113, 1.158, -12.371], [7.752, 5.247, -12.367], [3.118, 5.354, -10.707], [7.812, 8.048, -10.347], [7.771, 2.701, -10.351], [9.284, 5.409, -10.272], [6.252, 5.392, -10.254], [10.844, 8.045, -10.246], [4.658, 2.69, -10.216], [13.906, 7.969, -10.16], [10.92, 2.799, -10.151], [1.518, 0.913, -9.861], [6.224, 3.586, -9.689], [10.849, 6.268, -9.67], [7.741, 0.891, -9.686], [9.313, 3.608, -9.675], [4.647, 0.895, -9.645], [7.763, 6.32, -9.619], [4.693, 6.224, -9.621], [3.153, 3.586, -9.585], [1.551, 0.897, -7.781], [10.881, 6.263, -7.758], [6.221, 3.587, -7.755], [7.75, 0.902, -7.751], [9.305, 3.598, -7.746], [4.656, 0.896, -7.729], [4.652, 6.244, -7.728], [7.765, 6.286, -7.718], [3.125, 3.608, -7.704], [0.003, -0.0, -7.222], [1.55, 2.683, -7.212], [3.089, 0.017, -7.186], [10.869, 8.061, -7.181], [7.766, 2.688, -7.182], [9.321, 5.383, -7.17], [6.218, 5.371, -7.165], [4.673, 2.689, -7.167], [12.418, 5.385, -7.136], [0.001, 0.0, -5.279], [10.869, 2.687, -5.274], [12.421, 5.383, -5.244], [7.76, 8.074, -5.263], [4.666, 2.689, -5.258], [6.214, 5.376, -5.258], [10.871, 8.065, -5.266], [7.765, 2.689, -5.267], [9.321, 5.381, -5.261], [7.767, 0.894, -4.696], [9.319, 3.585, -4.693], [10.868, 6.278, -4.679], [1.548, 0.898, -4.694], [3.104, 3.581, -4.692], [4.662, 6.28, -4.689], [4.658, 0.894, -4.691], [6.215, 3.585, -4.682], [7.766, 6.28, -4.691], [7.765, 0.897, -2.781], [9.318, 3.586, -2.781], [10.871, 6.276, -2.781], [1.553, 0.897, -2.781], [3.106, 3.586, -2.781], [4.659, 6.276, -2.781], [4.659, 0.897, -2.781], [6.212, 3.586, -2.781], [7.765, 6.276, -2.781], [0.0, 0.0, -2.193], [10.871, 2.69, -2.193], [12.424, 5.38, -2.193], [7.765, 8.069, -2.193], [4.659, 2.69, -2.193], [6.212, 5.38, -2.193], [10.871, 8.069, -2.193], [7.765, 2.69, -2.193], [9.318, 5.38, -2.193], [0.0, 0.0, -0.294], [10.871, 2.69, -0.294], [12.424, 5.38, -0.294], [7.765, 8.069, -0.294], [4.659, 2.69, -0.294], [6.212, 5.38, -0.294], [10.871, 8.069, -0.294], [7.765, 2.69, -0.294], [9.318, 5.38, -0.294], [7.765, 0.897, 0.294], [9.318, 3.586, 0.294], [10.871, 6.276, 0.294], [1.553, 0.897, 0.294], [3.106, 3.586, 0.294], [4.659, 6.276, 0.294], [4.659, 0.897, 0.294], [6.212, 3.586, 0.294], [7.765, 6.276, 0.294], [7.765, 0.897, 2.193], [9.318, 3.586, 2.193], [10.871, 6.276, 2.193], [1.553, 0.897, 2.193], [3.106, 3.586, 2.193], [4.659, 6.276, 2.193], [4.659, 0.897, 2.193], [6.212, 3.586, 2.193], [7.765, 6.276, 2.193], [0.0, 0.0, 2.781], [10.871, 2.69, 2.781], [12.424, 5.38, 2.781], [7.765, 8.069, 2.781], [4.659, 2.69, 2.781], [6.212, 5.38, 2.781], [10.871, 8.069, 2.781], [7.765, 2.69, 2.781], [9.318, 5.38, 2.781], [0.001, 0.0, 4.688], [10.875, 2.68, 4.668], [12.435, 5.382, 4.668], [7.758, 8.077, 4.668], [4.66, 2.69, 4.672], [6.202, 5.382, 4.668], [10.879, 8.077, 4.668], [7.763, 2.679, 4.668], [9.319, 5.38, 4.671], [7.769, 0.894, 5.319], [9.318, 3.569, 5.248], [10.886, 6.284, 5.248], [1.549, 0.894, 5.32], [3.104, 3.588, 5.278], [4.659, 6.28, 5.319], [4.659, 0.893, 5.278], [6.214, 3.588, 5.277], [7.751, 6.284, 5.248], [9.318, 3.555, 7.111], [10.898, 6.292, 7.11], [7.738, 6.292, 7.111], [6.22, 3.592, 7.154], [3.097, 3.591, 7.155], [4.659, 0.887, 7.155], [7.776, 0.89, 7.226], [1.543, 0.891, 7.227], [4.658, 6.288, 7.227], [9.319, 5.379, 7.576], [4.659, 2.69, 7.745], [10.86, 8.06, 7.8], [7.767, 2.703, 7.8], [7.776, 8.061, 7.801], [10.869, 2.703, 7.802], [12.41, 5.374, 7.803], [6.224, 5.374, 7.801], [4.66, 8.069, 7.907], [9.321, 5.379, 9.366], [4.658, 2.691, 9.587], [7.81, 2.755, 9.686], [10.837, 7.999, 9.686], [10.83, 2.755, 9.69], [12.346, 5.382, 9.689], [7.803, 8.001, 9.689], [6.291, 5.383, 9.687], [0.002, 0.0, 9.877], [9.318, 3.711, 10.261], [10.763, 6.214, 10.266], [7.875, 6.213, 10.259], [7.683, 0.944, 10.362], [1.635, 0.943, 10.367], [4.66, 6.182, 10.364], [3.158, 3.556, 10.395], [4.661, 0.958, 10.392], [6.161, 3.555, 10.393], [6.356, 1.71, 11.828], [2.955, 1.705, 11.847], [4.659, 4.661, 11.842], [9.304, 5.382, 11.821], [9.347, -0.009, 13.213], [4.65, 0.026, 13.396], [6.968, 4.027, 13.384], [2.361, 4.01, 13.396], [11.686, 6.745, 13.826], [9.324, 2.645, 13.86], [6.956, 6.745, 13.901], [4.674, 2.688, 14.4], [9.33, 5.379, 14.801], [2.296, 1.331, 14.862], [7.039, 1.315, 14.774], [4.649, 5.427, 14.814], [4.61, -0.071, 15.95], [7.049, 4.092, 15.925], [9.334, -0.001, 15.841], [11.586, 4.045, 15.959], [11.636, 6.733, 16.6], [9.328, 2.677, 16.72], [6.952, 6.739, 16.883], [4.595, 2.685, 17.098], [2.296, 1.287, 17.868], [4.657, 5.404, 17.732], [6.97, 1.348, 17.625], [9.267, 5.392, 17.733], [4.558, -0.002, 18.862], [6.926, 4.067, 18.784], [9.357, -0.024, 18.865], [11.617, 3.995, 18.798], [9.327, 2.661, 19.63], [11.606, 6.746, 19.574], [4.56, 2.668, 19.805], [6.95, 6.731, 19.982]]}, "structure_relaxed_in_r2scan": {"lattice_angstrom": [[9.318, 0.0, 0.0], [4.659, 8.069, 0.0], [-0.849, -3.731, 35.337]], "species": ["Pd", "Pd", "Pd", "Pd", "Sc", "Sc", "Sc", "Sc", "Pd", "Pd", "Pd", "Pd", "Al", "Sc", "Pd", "Sc", "Al", "Al", "Al", "Al", "Al", "Al", "Al", "Al", "N", "N", "N", "N", "N", "N", "N", "N", "N", "Al", "Al", "Al", "Al", "Al", "Al", "Al", "Al", "Al", "N", "N", "N", "N", "N", "N", "N", "N", "N", "Al", "Al", "Al", "Al", "Al", "Al", "Al", "Al", "Al", "N", "N", "N", "N", "N", "N", "N", "N", "N", "Al", "Al", "Al", "Al", "Al", "Al", "Al", "Al", "Al", "N", "N", "N", "N", "N", "N", "N", "N", "N", "Al", "Al", "Al", "Al", "Al", "Al", "Al", "Al", "Al", "N", "N", "N", "N", "N", "N", "N", "N", "N", "Al", "Al", "Al", "Al", "Al", "Al", "Al", "Al", "Al", "N", "N", "N", "N", "N", "N", "N", "N", "N", "Al", "Al", "Al", "Al", "Al", "Al", "Al", "Al", "Al", "N", "N", "N", "N", "N", "N", "N", "N", "N", "Al", "Al", "Al", "Al", "Al", "Al", "Al", "Al", "Al", "N", "N", "N", "N", "N", "N", "N", "N", "N", "Al", "Al", "Al", "Al", "Al", "Al", "Al", "Al", "Al", "N", "N", "N", "N", "N", "N", "N", "N", "N", "Sc", "Sc", "Sc", "Sc", "Pd", "Pd", "Pd", "Pd", "Sc", "Sc", "Sc", "Sc", "Pd", "Pd", "Pd", "Pd", "Sc", "Sc", "Sc", "Sc", "Pd", "Pd", "Pd", "Pd", "Sc", "Sc", "Sc", "Sc", "Pd", "Pd", "Pd", "Pd", "Sc", "Sc", "Sc", "Sc"], "cartesian_positions_angstrom": [[7.842, 5.013, -15.102], [5.594, 0.99, -14.954], [0.734, 0.991, -14.909], [3.137, 5.104, -14.444], [7.832, 7.468, -13.743], [12.364, 7.814, -13.53], [5.631, 3.906, -13.459], [10.02, 3.995, -13.446], [7.863, 2.332, -12.956], [5.299, 6.596, -12.66], [3.19, 2.855, -12.519], [10.114, 6.76, -12.593], [5.152, 1.231, -12.544], [1.143, 1.137, -12.378], [7.751, 5.229, -12.37], [3.123, 5.349, -10.678], [7.81, 8.039, -10.379], [7.784, 2.698, -10.381], [9.285, 5.408, -10.291], [6.256, 5.393, -10.275], [10.84, 8.046, -10.262], [4.664, 2.692, -10.239], [13.892, 7.963, -10.223], [10.909, 2.805, -10.214], [1.512, 0.912, -9.861], [6.232, 3.584, -9.685], [10.85, 6.27, -9.658], [7.737, 0.893, -9.68], [9.311, 3.61, -9.66], [4.644, 0.895, -9.649], [7.766, 6.32, -9.612], [4.697, 6.228, -9.614], [3.146, 3.574, -9.583], [1.547, 0.897, -7.828], [10.88, 6.263, -7.769], [6.223, 3.585, -7.775], [7.75, 0.902, -7.773], [9.307, 3.597, -7.763], [4.654, 0.897, -7.752], [4.655, 6.246, -7.744], [7.765, 6.286, -7.737], [3.122, 3.602, -7.723], [0.003, 0.002, -7.21], [1.549, 2.679, -7.199], [3.085, 0.021, -7.181], [10.867, 8.063, -7.172], [7.766, 2.688, -7.171], [9.32, 5.384, -7.158], [6.219, 5.37, -7.155], [4.674, 2.689, -7.158], [12.42, 5.383, -7.132], [0.002, 0.002, -5.29], [10.868, 2.683, -5.285], [12.421, 5.382, -5.253], [7.755, 8.077, -5.275], [4.665, 2.689, -5.266], [6.214, 5.376, -5.265], [10.871, 8.066, -5.273], [7.765, 2.688, -5.274], [9.32, 5.38, -5.267], [7.768, 0.894, -4.685], [9.32, 3.584, -4.681], [10.868, 6.278, -4.67], [1.546, 0.898, -4.681], [3.103, 3.581, -4.681], [4.662, 6.281, -4.679], [4.657, 0.893, -4.682], [6.216, 3.585, -4.672], [7.766, 6.281, -4.681], [7.765, 0.897, -2.781], [9.318, 3.586, -2.781], [10.871, 6.276, -2.781], [1.553, 0.897, -2.781], [3.106, 3.586, -2.781], [4.659, 6.276, -2.781], [4.659, 0.897, -2.781], [6.212, 3.586, -2.781], [7.765, 6.276, -2.781], [0.0, 0.0, -2.193], [10.871, 2.69, -2.193], [12.424, 5.38, -2.193], [7.765, 8.069, -2.193], [4.659, 2.69, -2.193], [6.212, 5.38, -2.193], [10.871, 8.069, -2.193], [7.765, 2.69, -2.193], [9.318, 5.38, -2.193], [0.0, 0.0, -0.294], [10.871, 2.69, -0.294], [12.424, 5.38, -0.294], [7.765, 8.069, -0.294], [4.659, 2.69, -0.294], [6.212, 5.38, -0.294], [10.871, 8.069, -0.294], [7.765, 2.69, -0.294], [9.318, 5.38, -0.294], [7.765, 0.897, 0.294], [9.318, 3.586, 0.294], [10.871, 6.276, 0.294], [1.553, 0.897, 0.294], [3.106, 3.586, 0.294], [4.659, 6.276, 0.294], [4.659, 0.897, 0.294], [6.212, 3.586, 0.294], [7.765, 6.276, 0.294], [7.765, 0.897, 2.193], [9.318, 3.586, 2.193], [10.871, 6.276, 2.193], [1.553, 0.897, 2.193], [3.106, 3.586, 2.193], [4.659, 6.276, 2.193], [4.659, 0.897, 2.193], [6.212, 3.586, 2.193], [7.765, 6.276, 2.193], [0.0, 0.0, 2.781], [10.871, 2.69, 2.781], [12.424, 5.38, 2.781], [7.765, 8.069, 2.781], [4.659, 2.69, 2.781], [6.212, 5.38, 2.781], [10.871, 8.069, 2.781], [7.765, 2.69, 2.781], [9.318, 5.38, 2.781], [0.0, -0.0, 4.696], [10.873, 2.679, 4.677], [12.434, 5.383, 4.677], [7.756, 8.076, 4.677], [4.659, 2.69, 4.68], [6.202, 5.384, 4.677], [10.879, 8.076, 4.677], [7.763, 2.679, 4.677], [9.318, 5.38, 4.682], [7.769, 0.894, 5.306], [9.318, 3.571, 5.241], [10.885, 6.284, 5.241], [1.549, 0.894, 5.307], [3.103, 3.588, 5.266], [4.659, 6.281, 5.307], [4.659, 0.893, 5.266], [6.214, 3.588, 5.265], [7.751, 6.284, 5.242], [9.318, 3.556, 7.121], [10.898, 6.292, 7.121], [7.738, 6.292, 7.122], [6.219, 3.591, 7.158], [3.097, 3.591, 7.16], [4.659, 0.888, 7.159], [7.776, 0.89, 7.232], [1.542, 0.89, 7.233], [4.659, 6.29, 7.233], [9.318, 5.38, 7.56], [4.658, 2.69, 7.724], [10.859, 8.063, 7.774], [7.765, 2.703, 7.771], [7.776, 8.063, 7.777], [10.87, 2.702, 7.777], [12.412, 5.373, 7.775], [6.223, 5.373, 7.773], [4.659, 8.07, 7.883], [9.324, 5.381, 9.366], [4.656, 2.691, 9.585], [7.805, 2.752, 9.678], [10.837, 8.002, 9.682], [10.83, 2.753, 9.686], [12.348, 5.383, 9.685], [7.8, 8.005, 9.686], [6.286, 5.382, 9.681], [-0.0, 0.0, 9.888], [9.315, 3.709, 10.217], [10.766, 6.217, 10.222], [7.871, 6.214, 10.217], [7.682, 0.945, 10.318], [1.636, 0.945, 10.326], [4.66, 6.18, 10.32], [3.155, 3.558, 10.343], [4.66, 0.955, 10.341], [6.163, 3.557, 10.336], [6.348, 1.72, 11.837], [2.961, 1.714, 11.859], [4.662, 4.651, 11.853], [9.271, 5.372, 11.853], [9.33, -0.006, 13.279], [4.644, -0.0, 13.387], [6.989, 4.043, 13.372], [2.321, 4.026, 13.387], [11.674, 6.739, 13.872], [9.317, 2.652, 13.91], [6.948, 6.744, 13.936], [4.666, 2.691, 14.347], [9.324, 5.393, 14.8], [2.303, 1.331, 14.892], [7.039, 1.328, 14.778], [4.65, 5.418, 14.835], [4.606, -0.046, 15.97], [7.018, 4.074, 15.928], [9.321, -0.007, 15.899], [11.588, 4.036, 15.971], [11.632, 6.724, 16.619], [9.298, 2.684, 16.744], [6.956, 6.724, 16.839], [4.57, 2.674, 17.077], [2.277, 1.273, 17.895], [4.671, 5.39, 17.756], [6.97, 1.359, 17.65], [9.266, 5.392, 17.751], [4.551, -0.017, 18.887], [6.932, 4.066, 18.795], [9.379, -0.059, 18.925], [11.616, 4.001, 18.792], [9.334, 2.663, 19.671], [11.618, 6.744, 19.567], [4.549, 2.654, 19.809], [6.97, 6.731, 20.031]]}}], "notes_on_the_results": {"notes": ["in all of its cells the two crystals have mixed, so the interface isn't abrupt: the barrier there is that of the mixed layer found, and not of the contact's own crystal and face, and the interface energy includes the heat of that reaction, as far as this thin cell and short search let it go", "the search could add or remove atoms at the chemical potentials given, as if from a reservoir, and the interface energy includes what that gained; had the two crystals been their only source, with pure elements left over, the same cells would give 1.76 J/m², or less if those elements reacted in turn"]}, "run_times": ["structure search with the learned potential PET-MAD, 2 runs (165 to 213 atoms): 538 to 660 s each on 16 vCPUs (Intel Xeon).", "r²SCAN relaxation in our DFT code, 2 runs (165 to 213 atoms): 166 to 369 s each on 16 vCPUs (AMD EPYC).", "r²SCAN single point in our DFT code (165 atoms): 1,091 s on 16 vCPUs (Intel Xeon).", "r²SCAN single point in our DFT code (213 atoms): 234 s on 16 vCPUs (AMD EPYC)."]}